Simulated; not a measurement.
{"formula": "Zr2TiNi", "space_group": "P4mm", "property": "electric field gradients and quadrupole couplings", "method": {"name": "r²SCAN", "program": "our DFT code", "known_error": "In our tests on 74 crystals, 83 quadrupole couplings of various elements lay typically 10% from the measured ones, and within 25% four times in five, though small ones can be far off."}, "notes": ["The gradients are for atoms at rest. Vzz is the tensor's principal value of largest size. A coupling is the size of eQVzz/h, for the isotope's tabulated quadrupole moment Q (Stone, IAEA, INDC(NDS)-0833, 2021). A site's number counts its element's sites in the structure's order.", "The gradient at Ni is less sure than the known error says. In our repeats of gradients over 0.3 × 10²¹ V/m² that passed our other checks, our DFT code's and VASP's sizes differed by over a quarter at 17 of 48 sites of Ni and 12 of 44 of Ir, against 4% of all others."], "caution": "Some of these results are doubtful; see the notes after them.", "values": {"sites": {"Zr1": {"Vzz_1e21_V_per_m2": -1.59, "asymmetry": 0.0, "isotope": "91Zr", "quadrupole_coupling_size_MHz": 6.78, "highest_NQR_line_MHz": 2.03}, "Zr2": {"Vzz_1e21_V_per_m2": -2.1, "asymmetry": 0.0, "isotope": "91Zr", "quadrupole_coupling_size_MHz": 8.93, "highest_NQR_line_MHz": 2.68}, "Ti": {"Vzz_1e21_V_per_m2": 2.25, "asymmetry": 0.0, "Vzz_axis": "along c", "isotope": "49Ti", "quadrupole_coupling_size_MHz": 13.4, "highest_NQR_line_MHz": 2.87}, "Ni": {"Vzz_1e21_V_per_m2": -2.11, "asymmetry": 0.0, "isotope": "61Ni", "quadrupole_coupling_size_MHz": 8.26, "highest_NQR_line_MHz": 4.13}}}, "structure": {"cell": {"a": 3.098, "c": 7.535}, "sites": [["Zr", "1a", 0, 0, 0], ["Zr", "1b", 0.5, 0.5, 0.3114], ["Ti", "1a", 0, 0, 0.5833], ["Ni", "1b", 0.5, 0.5, 0.7558]], "relaxed_in": "r²SCAN", "starting_structure": "a calculated one from the Alexandria database"}, "ground_state": {"method": "r²SCAN", "program": "our DFT code", "energy_above_hull_meV_per_atom": 82, "magnetic_order": "none"}, "notes_on_the_results": {"notes": ["At Zr1, Zr2 and Ni, a coarser mesh of k-points may change the gradient by up to a quarter, or by 0.04 × 10²¹ V/m² where it is small."]}, "run_times": {"this_property": ["Our DFT code, r²SCAN single point with electric field gradients (4 atoms, 13,520 k-points): 27 s on 16 vCPUs (AMD EPYC).", "Our DFT code, r²SCAN single point with electric field gradients (4 atoms, 5,408 k-points): 46 s on 4 vCPUs (AMD EPYC).", "Together these used 10 vCPU-minutes."]}}